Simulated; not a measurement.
{"formula": "ScRh3Ge2", "space_group": "P6_3/mmc", "property": "plasma frequency and Fermi velocity", "method": {"name": "r²SCAN", "program": "The DFT code and BoltzTraP2 26.3.1", "known_error": "In our tests on 28 metals, its plasma frequencies missed the measured ones by 13% in the median and were mostly too high, most of all in the magnets Fe and FeSn, at 1.7 and 2.6 times the measured."}, "notes": ["BoltzTraP2 interpolated the bands from 260 irreducible k-points. The sums over the Fermi surface are at 300 K, without spin–orbit coupling. The plasma frequency is Drude's, unscreened. All electrons are taken to have one mean free path λ, which isn't calculated. Correlations that make electrons heavier are left out."], "values": {"plasma_frequency_eV": 5.17, "rms_fermi_velocity_1e5_m_per_s": 7.01, "resistivity_times_mean_free_path_1e-16_ohm_m2": 13.1, "lowest_plasma_frequency_eV": 3.44, "highest_plasma_frequency_eV": 5.85, "resistivity_times_mean_free_path_along_best_axis_1e-16_ohm_m2": 10.1, "resistivity_times_mean_free_path_along_worst_axis_1e-16_ohm_m2": 32.9}, "structure": {"cell": {"a": 4.239, "c": 11.671}, "sites": [["Sc", "2b", 0, 0, 0.25], ["Rh", "2a", 0, 0, 0], ["Rh", "4f", "1/3", "2/3", 0.1238], ["Ge", "4f", "1/3", "2/3", 0.5949]], "relaxed_in": "r²SCAN", "starting_structure": "a calculated one from the Alexandria database"}, "ground_state": {"method": "r²SCAN", "program": "dft", "energy_above_hull_meV_per_atom": 9, "magnetic_order": "none"}, "notes_on_the_results": {"notes": ["The plasma frequency is 5.85 eV in the ab plane and 3.44 along c, with a root mean square of 5.17. On their own k-mesh, these sums have 0.32 states per eV and atom at the Fermi level.", "The resistivity times λ is 10.1 × 10⁻¹⁶ Ω m² in the ab plane and 32.9 along c, with a harmonic mean of 13.1."]}, "run_times": {"this_property": ["r²SCAN single point with band energies (12 atoms, 324 k-points, bands at 48 k-points): 20 s on 4 vCPUs (AMD EPYC).", "r²SCAN single point with band energies, 4 runs (12 atoms, 324 k-points): from 10 s (bands at 120 k-points) to 19 s (bands at 320 k-points) on 16 vCPUs (AMD EPYC), summing to 60 s.", "BoltzTraP2, band interpolation and Boltzmann transport, 3 runs (12 atoms, 7 bands): from 6 s (260 irreducible k-points) to 9 s (48 irreducible k-points) on 4 vCPUs (AMD EPYC), summing to 22 s.", "Together these used 19 vCPU-minutes."]}}